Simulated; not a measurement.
{"formula": "SrOs2P2", "space_group": "I4/mmm", "property": "orbital make-up of the electronic states", "method": {"name": "r²SCAN, with Löwdin's projections of the states", "program": "our DFT code", "known_error": "In our tests on 61 crystals, our DFT code and VASP agreed within 0.05 eV on a centre and 1 point on a share nine times in ten, but another choice of orbitals often changes a share by 10 to 60% of itself, and typically moves a centre by 0.1 eV, or by 0.3 for an early metal's d and 0.7 for a metal's p."}, "notes": ["Our DFT code projects the states on free atoms' orbitals, made orthogonal by Löwdin's method, and our own script averages over energy, so counts and shares are approximate.", "A shell's centre is the mean energy of the middle 80% of its filled states, over all its element's atoms, and its marks are the means around their 10% and 90% points. Its count includes its share of the bonds, so a formally empty shell has one too.", "Energies are from the Fermi level, and states are counted down to −12 eV, or −17 for P 3p. A shell may have gaps between its marks, so its centre is a mean and needn't be a level. Weight in a distant band can pull a mark far out, and the centre too.", "Densities of states are of both spins, and are converged to about 5%, except beside narrow peaks and in dips. Those at the Fermi level are averaged over about 0.1 eV, so beside a steep edge they take in its tail.", "The rest of the states lies in shells that aren't named, such as most elements' outer s, or in no orbital, as between the atoms. Most metals' empty p shells aren't projected on, so their neighbours' counts and shares take in part of that weight.", "The empty d shell of Sr is projected on for the shares, and not for the counts.", "The d shell of Sr is wide enough to take in part of the neighbours' states, so its weight at the Fermi level can be too high.", "These states are calculated without spin–orbit coupling, which would split Os 5d."], "values": {"filled_shells": {"Os 5d": {"electrons_per_atom": 7.2, "centre_eV": -3.12, "lower_mark_eV": -6.2, "upper_mark_eV": -0.8}, "P 3p": {"electrons_per_atom": 3.6, "centre_eV": -4.99, "lower_mark_eV": -7.0, "upper_mark_eV": -1.9}}, "states_at_the_fermi_level_per_eV_per_atom": 0.35, "mean_states_per_eV_per_atom_in_ranges_from_the_fermi_level": {"−1.5 to 0 eV": 0.62, "−0.3 to 0 eV": 0.38, "0 to 0.3 eV": 0.32, "0 to 1.5 eV": 0.34}, "shares_at_the_fermi_level_percent": {"Os 5d": 55, "P 3p": 22, "Sr 4d": 9, "the rest": 14}, "states_at_the_fermi_level_per_eV_per_atom_of_its_element": {"Sr 4d": 0.15, "Os 5d": 0.48, "P 3p": 0.19}}, "structure": {"cell": {"a": 4.055, "c": 11.374}, "sites": [["Sr", "2a", 0, 0, 0], ["Os", "4d", 0, 0.5, 0.25], ["P", "4e", 0, 0, 0.3503]], "relaxed_in": "r²SCAN", "starting_structure": "a calculated one from the Materials Project"}, "ground_state": {"method": "r²SCAN", "program": "our DFT code", "energy_above_hull_meV_per_atom": 0, "magnetic_order": "none"}, "notes_on_the_results": {"notes": ["Within 1.5 eV of the Fermi level the density of states, per eV and atom and averaged over about 0.1 eV, is highest (1.11) at −0.90 eV. It stays above half of that from −2.33 to −0.68 eV, which reaches beyond those 1.5 eV. Within 1.5 eV of the Fermi level it is lowest (0.30) at +0.55 eV."]}, "run_times": {"this_property": ["Our DFT code, r²SCAN single point with density of states, 2 runs (5 atoms, 9×9×9 k-mesh, 17×17×17 k-mesh for the density of states): 27 s each on 4 vCPUs (AMD EPYC).", "Of these, the runs added for the analysis of the shells (methods run: r²SCAN) used 1.8 vCPU-minutes.", "Of these, the runs added for the analysis of the Fermi level (methods run: r²SCAN) used 1.8 vCPU-minutes.", "A calculation may also rest on runs that weren't added for it."]}}